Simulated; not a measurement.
{"formula": "La2Ni2Pd", "space_group": "P4/mbm", "property": "plasma frequency and Fermi velocity", "method": {"name": "r²SCAN", "program": "The DFT code and BoltzTraP2 26.3.1", "known_error": "In our tests on 28 metals, its plasma frequencies missed the measured ones by 13% in the median and were mostly too high, most of all in the magnets Fe and FeSn, at 1.7 and 2.6 times the measured."}, "notes": ["BoltzTraP2 interpolated the bands from 1655 irreducible k-points. The sums over the Fermi surface are at 300 K, without spin–orbit coupling. The plasma frequency is Drude's, unscreened. All electrons are taken to have one mean free path λ, which isn't calculated. Correlations that make electrons heavier are left out."], "structure": {"cell": {"a": 7.293, "c": 3.863}, "sites": [["La", "4g", 0.1845, 0.6845, 0], ["Ni", "4h", 0.3841, 0.8841, 0.5], ["Pd", "2b", 0, 0, 0.5]], "relaxed_in": "r²SCAN", "starting_structure": "a calculated one from the Alexandria database"}, "values": {"plasma_frequency_eV": 3.48, "rms_fermi_velocity_1e5_m_per_s": 3.95, "resistivity_times_mean_free_path_1e-16_ohm_m2": 16.9, "lowest_plasma_frequency_eV": 3.21, "highest_plasma_frequency_eV": 3.98, "resistivity_times_mean_free_path_along_best_axis_1e-16_ohm_m2": 13.5, "resistivity_times_mean_free_path_along_worst_axis_1e-16_ohm_m2": 19.5}, "ground_state": {"method": "r²SCAN", "program": "dft", "energy_above_hull_meV_per_atom": 90, "magnetic_order": "none"}, "notes_on_the_results": {"notes": ["The plasma frequency is 3.21 eV in the ab plane and 3.98 along c, with a root mean square of 3.48. On their own k-mesh, these sums have 0.61 states per eV and atom at the Fermi level.", "The resistivity times λ is 19.5 × 10⁻¹⁶ Ω m² in the ab plane and 13.5 along c, with a harmonic mean of 16.9."]}, "run_times": {"this_property": ["r²SCAN single point with band energies (10 atoms, 216 k-points, bands at 48 k-points): 42 s on 4 vCPUs (Intel Xeon).", "r²SCAN single point with band energies, 9 runs (10 atoms, 216 k-points): from 11 s (bands at 110 k-points) to 63 s (bands at 320 k-points) on 16 vCPUs, summing to 4.4 min.", "BoltzTraP2, band interpolation and Boltzmann transport, 5 runs (10 atoms, 6 bands): from 3 s (110 irreducible k-points) to 18 s (1,655 irreducible k-points) on 4 vCPUs (Intel Xeon), summing to 34 s.", "Together these used 75 vCPU-minutes."]}}